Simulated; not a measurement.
{"material": "amorphous Ge₂₅Se₆₀Te₁₅", "nominal_atomic_percent": {"Ge": 25.0, "Se": 60.0, "Te": 15.0}, "how_its_cells_were_made": "A learned potential (a NEP) cooled 6 melts of about 100 atoms (starting temperature 1200 K) at 0.7 K/ps, under 0.3 GPa, and another, PET-MAD, annealed them. VASP, in r²SCAN+rVV10 without spin, then relaxed each glass's atoms and volume at 0 K. The melts were cooled under a load, which was chosen to bring six trial glasses near their measured densities. So fast a quench leaves more disorder than a real glass has, and the composition may really crystallise or unmix.", "cell": "Number 6 of 6. One cell's values scatter about the glass's.", "atoms_in_the_cell": {"Ge": 25, "Se": 60, "Te": 15}, "structure": {"method": "A learned potential's quench, last relaxed in r²SCAN+rVV10 by our DFT code.", "cubic_cell_side_angstrom": 14.713, "positions_angstrom": {"Ge": [[7.26, 7.73, 13.61], [3.17, 2.97, 6.65], [2.22, 10.06, 1.88], [12.31, 1.44, 2.18], [13.42, 11.08, 9.1], [8.38, 8.39, 6.96], [4.35, 4.05, 1.75], [14.53, 3.98, 6.51], [1.23, 13.53, 13.09], [10.3, 6.81, 9.72], [2.73, 6.61, 1.37], [5.42, 1.23, 2.09], [12.99, 1.04, 5.57], [7.98, 4.7, 11.34], [5.39, 10.04, 7.38], [13.68, 14.19, 11.15], [2.29, 10.28, 5.66], [11.31, 1.09, 13.59], [9.89, 13.4, 1.07], [13.88, 8.28, 1.12], [11.92, 10.89, 2.87], [2.48, 9.77, 9.14], [13.85, 12.03, 5.65], [3.5, 13.28, 0.44], [5.32, 0.98, 5.74]], "Se": [[4.13, 11.46, 8.83], [10.28, 0.33, 2.78], [10.31, 3.09, 14.46], [6.4, 0.02, 3.87], [12.83, 7.62, 13.84], [6.56, 3.23, 1.5], [12.11, 1.3, 11.37], [1.8, 8.57, 7.23], [0.65, 10.54, 10.4], [6.25, 9.8, 12.98], [2.99, 0.68, 5.98], [4.06, 5.88, 3.21], [3.64, 8.63, 0.61], [6.28, 5.78, 12.62], [10.19, 7.9, 5.48], [1.58, 14.65, 0.43], [13.08, 0.36, 0.23], [7.56, 4.88, 8.97], [3.57, 11.96, 2.42], [0.44, 6.45, 2.02], [1.42, 9.02, 3.87], [11.38, 11.58, 0.65], [1.37, 12.42, 6.32], [9.55, 14.2, 13.56], [3.23, 4.88, 14.53], [9.49, 8.29, 13.01], [13.08, 13.45, 9.01], [2.66, 2.81, 8.99], [12.09, 13.64, 6.02], [10.13, 5.53, 11.78], [10.22, 11.44, 4.42], [9.8, 4.99, 8.21], [13.97, 11.98, 3.31], [1.82, 4.43, 5.34], [14.55, 5.6, 8.22], [2.46, 6.22, 10.55], [12.25, 8.53, 2.84], [7.79, 2.46, 12.07], [7.64, 10.68, 6.96], [9.13, 6.02, 4.33], [3.1, 12.03, 13.16], [6.89, 7.43, 1.26], [0.34, 10.23, 0.42], [8.7, 8.49, 9.33], [4.59, 10.52, 5.22], [3.32, 2.12, 2.66], [6.59, 7.07, 6.16], [7.76, 12.53, 1.78], [6.23, 14.19, 7.34], [11.72, 10.16, 10.45], [14.22, 1.17, 3.57], [12.41, 7.87, 10.16], [12.75, 4.51, 4.96], [12.99, 10.19, 6.9], [5.45, 14.59, 0.14], [1.21, 0.28, 11.24], [14.41, 1.75, 7.35], [5.33, 7.74, 8.06], [13.78, 12.54, 12.84], [5.47, 3.33, 6.16]], "Te": [[8.48, 10.35, 2.93], [6.48, 1.75, 9.94], [14.4, 4.28, 12.21], [11.02, 2.73, 5.56], [9.26, 13.98, 9.71], [8.55, 10.55, 13.92], [0.35, 6.88, 12.7], [5.22, 14.4, 11.13], [12.05, 3.91, 1.42], [7.22, 12.45, 10.42], [3.8, 8.34, 10.87], [9.17, 6.3, 1.86], [4.27, 4.25, 10.28], [12.91, 4.63, 9.9], [8.75, 14.27, 6.92]]}}, "density": {"method": "The volume that VASP's r²SCAN+rVV10 gave after the learned potential's quench.", "known_error": "It was about 4% under the measured density in 32 chalcogenide glasses and films.", "g_per_cm3": 4.42}, "thermal_conductivity": {"method": "Calculated by the harmonic theory of Allen and Feldman, in r²SCAN+rVV10 without spin, by our plane-wave PAW DFT code. That relaxed the cell's atoms again at its volume, to 0.003 eV/Å, and found its force constants by perturbation theory, at 300 eV and Γ. They were interpolated to 4×4×4 wavevectors, with the long-ranged forces of the Born charges. A mode's diffusivity sums its couplings to the others by the heat flux, and we gave that sum's delta function a Gaussian's standard deviation of 0.37 meV, which is four spacings of the lower half of the modes. The modes have Bose–Einstein statistics, and the structure is frozen at every temperature. Anharmonicity, the long free paths of sound waves, any electrons' heat and a film's interfaces are left out.", "known_error": "It usually reads low, and it failed its check on changes. For about 35 chalcogenide glasses and films at room temperature, it gave a median of about 0.75 of the measured value, and 0.6 to 1.15 for eight in ten. Most bulk selenides read about 0.7, as did Ge₂Sb₂Te₅, the best-measured film, while one laboratory's films and two Te-rich glasses mostly read high. It followed the changes among bulk Ge–Ga–Se glasses, but among like tellurides it did worse than assuming none. Other temperatures are unchecked, and many such glasses soften or crystallise below 600 K.", "at_300_k_w_per_m_k": 0.131, "along_x_y_and_z_at_300_k_w_per_m_k": [0.121, 0.13, 0.143], "by_temperature_w_per_m_k": {"100 K": 0.117, "150 K": 0.125, "200 K": 0.128, "250 K": 0.13, "300 K": 0.131, "400 K": 0.132, "500 K": 0.133, "600 K": 0.133}}, "dielectric_response": {"method": "Perturbation theory in r²SCAN+rVV10 by our DFT code, on one shifted k-point, with the ions' part from the harmonic modes at Γ. One soft mode can dominate that part in a cell.", "known_error": "These weren't checked against measurements, and defect levels in a quenched cell's gap can inflate them. In 99 chalcogenide cells the electronic constant was a median 6% above that of a method in VASP, and the static one 9%.", "electronic_dielectric_constant": 7.12, "static_dielectric_constant": 9.78, "mean_born_charges_e": {"Ge": 2.44, "Se": -1.12, "Te": 0.4}}, "run_times": ["r²SCAN+rVV10 relaxation, perturbation theory with a field and Allen–Feldman sums in our DFT code (100 atoms): 1,118 s on 16 vCPUs (AMD EPYC)."]}